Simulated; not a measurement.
{"formula": "Sr2SnS4", "space_group": "Ama2", "property": "quasiparticle band gap", "method": {"name": "G₀W₀ from r²SCAN, without phonons or spin–orbit coupling, but for the values that name the coupling", "program": "dft", "known_error": "In our tests on 16 semiconductors with heavy atoms, none an oxide, G₀W₀ from r²SCAN missed the measured band gap by 0.2 eV on average without spin–orbit coupling, and by 0.13 with it."}, "notes": ["For the gap with spin–orbit coupling, each band edge is moved as the coupling moves it in r²SCAN.", "Excitons absorb light below this gap: by some tens of meV in a covalent semiconductor, by up to several tenths of an eV in an oxide, and by 1 to 4 eV where molecular ions or separate groups, such as NO₂⁻ or VO₄³⁻, hold them.", "The DFT code gives the quasiparticle levels, and our own scripts extrapolate them in plane waves and k-points and interpolate them onto a denser mesh of k-points.", "Coordinates of k are in the reciprocal axes of the conventional cell."], "caution": "Some of these results are doubtful; see the notes after them.", "structure": {"cell": {"a": 9.981, "b": 10.312, "c": 7.269}, "sites": [["Sr", "4a", 0, 0, 0], ["Sr", "4b", 0.25, 0.1912, 0.4607], ["Sn", "4b", 0.25, 0.2773, 0.9725], ["S", "4b", 0.25, 0.0701, 0.8145], ["S", "4b", 0.25, 0.4396, 0.7378], ["S", "8c", 0.0546, 0.2742, 0.1646]], "relaxed_in": "r²SCAN+rVV10", "starting_structure": "a measured one from the Crystallography Open Database"}, "values": {"band_gap_eV": 4.2, "gap_type": "direct, or nearly so", "valence_top_at": "Γ", "conduction_bottom_at": "Γ", "least_direct_gap_eV": 4.2, "numerical_error_eV": 0.05, "quasiparticle_weight_at_valence_top": 0.77, "quasiparticle_weight_at_conduction_bottom": 0.8, "gap_between_the_same_states_in_r²SCAN_eV": 3.08, "gap_between_the_same_states_with_bare_exchange_eV": 9.8, "band_gap_with_spin_orbit_eV": 4.17, "least_direct_gap_with_spin_orbit_eV": 4.17}, "ground_state": {"method": "r²SCAN+rVV10", "program": "dft", "energy_above_hull_meV_per_atom": 20, "band_gap_eV": 3.03, "band_gap_with_spin_orbit_eV": 3.01, "magnetic_order": "none"}, "notes_on_the_results": {"notes": ["G₀W₀ starts from r²SCAN without rVV10, whose gap on this structure is 3.07 eV.", "Other k-points, in another valley or along a flat band, lie so near an edge in energy that whether the gap is direct is too close to tell. Taken at face value, the valence band is 0.03 eV lower at the zone-boundary point k = (0, 1, 0) than at Γ.", "On 16 k-points, with the screening and the empty bands cut off at 100 eV, G₀W₀'s gap is an unconverged 4.15 eV. Extrapolating the mesh, from 8 and 16 points, changes that by 0.00 eV. Extrapolating the basis, by runs with harder PAW files and cutoffs of up to 260 eV on a coarser mesh, and by a remainder that is fitted to higher cutoffs in small cells, changes it by +0.04 eV. The numerical error is about ±0.05 eV, mostly from the basis."]}, "run_times": {"this_property": ["G₀W₀@r²SCAN quasiparticle energies with their ground state, 3 runs (14 atoms): from 31 s (4 k-points, 907 bands, 100 eV screening cutoff) to 95 s (8 k-points, 907 bands, 100 eV screening cutoff) on 4 vCPUs (Intel Xeon), summing to 3.2 min.", "G₀W₀@r²SCAN quasiparticle energies with their ground state, 2 runs (14 atoms): 40 s (4 k-points, 1,866 bands, 165 eV screening cutoff) and 52 s (16 k-points, 907 bands, 100 eV screening cutoff) on 16 vCPUs (Intel Xeon).", "G₀W₀@r²SCAN quasiparticle energies with their ground state (14 atoms, 4 k-points, 3,627 bands, 260 eV screening cutoff): 49 s on 60 vCPUs (Intel Xeon).", "r²SCAN+rVV10 single point with band energies, 2 runs (14 atoms, 32 k-points): 8 s (bands at 1 k-point) and 24 s (bands at 5 k-points) on 4 vCPUs.", "r²SCAN single point, 2 runs (14 atoms): 14 s (32 k-points) and 26 s (108 k-points) on 4 vCPUs (AMD EPYC).", "r²SCAN single point with band energies (14 atoms, 32 k-points, bands at 55 k-points): 16 s on 16 vCPUs (AMD EPYC).", "r²SCAN single point with band energies (14 atoms, 32 k-points, bands at 15 k-points): 21 s on 4 vCPUs (AMD EPYC).", "r²SCAN+SOC single point with band energies (14 atoms, 32 k-points, with a search for the band edges over many further k-points): 54 s on 16 vCPUs (Intel Xeon).", "r²SCAN single point with band energies (14 atoms, 32 k-points, bands at 1 k-point): 23 s on 4 vCPUs (Intel Xeon).", "Together these used 1.9 vCPU-hours."]}}